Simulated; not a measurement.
{"material": "amorphous Al₇₆Ti₂₄ oxide", "nominal_atomic_percent": {"Al": 29.01, "O": 61.83, "Ti": 9.16}, "how_its_cells_were_made": "The learned potential PET-MAD-S 1.6 cooled 6 melts of about 99 atoms (starting temperature 3200 to 3300 K) at 70 to 74 K/ps, with its pressure corrected to DFT's, to 45% of their starting temperature, and then to 300 K in a few ps. VASP, in r²SCAN+rVV10 without spin, then relaxed each glass's atoms and volume at 0 K. Springs kept the hot anions from pairing. So fast a quench leaves more disorder than a real glass has, and the composition may really crystallise or unmix.", "cell": "Number 5 of 6. One cell's values scatter about the glass's.", "atoms_in_the_cell": {"Al": 28, "O": 60, "Ti": 9}, "structure": {"method": "A learned potential's quench, last relaxed in r²SCAN+rVV10 by our DFT code.", "cubic_cell_side_angstrom": 10.26, "positions_angstrom": {"Al": [[4.43, 0.8, 5.12], [6.54, 1.53, 8.45], [0.92, 7.62, 4.74], [1.62, 4.25, 1.77], [8.03, 7.51, 8.43], [10.21, 6.23, 10.13], [2.93, 5.33, 9.58], [8.71, 2.04, 0.58], [1.12, 4.22, 7.9], [2.85, 2.25, 3.03], [1.17, 9.92, 2.55], [4.34, 7.44, 4.63], [10.15, 9.47, 7.07], [0.88, 4.52, 4.73], [9.48, 2.07, 3.59], [4.23, 9.61, 2.4], [5.24, 4.61, 3.67], [8.02, 4.26, 1.85], [8.11, 4.5, 8.85], [4.57, 7.16, 8.46], [7.64, 1.05, 5.67], [4.07, 6.53, 1.6], [1.56, 1.49, 0.07], [3.42, 5.41, 6.24], [3.39, 2.35, 7.92], [9.91, 6.89, 2.5], [4.15, 10.11, 9.37], [6.38, 6.1, 6.71]], "O": [[9.69, 8.24, 8.28], [1.48, 9.98, 6.35], [7.9, 3.74, 0.17], [4.27, 9.25, 5.17], [5.2, 0.44, 3.43], [8.58, 7.92, 3.41], [0.26, 6.06, 4.12], [6.52, 8.63, 1.75], [5.86, 1.84, 5.35], [6.7, 1.5, 1.33], [5.54, 5.84, 2.32], [9.88, 8.43, 5.63], [0.32, 5.39, 1.42], [6.28, 7.46, 4.37], [4.66, 9.81, 0.73], [8.06, 1.5, 9.25], [7.85, 8.82, 9.7], [5.87, 0.05, 8.99], [6.29, 7.11, 8.35], [8.72, 0.2, 1.0], [3.83, 0.74, 6.87], [7.32, 9.62, 5.94], [6.12, 4.76, 5.36], [2.54, 3.64, 8.91], [6.83, 3.77, 3.04], [3.94, 7.89, 2.81], [7.95, 6.91, 6.56], [3.59, 5.77, 8.01], [6.77, 4.62, 7.72], [2.79, 1.65, 4.77], [9.48, 0.83, 6.35], [1.87, 3.84, 3.45], [7.92, 1.41, 3.97], [2.46, 7.61, 5.59], [0.98, 10.19, 0.8], [9.23, 2.92, 2.11], [2.05, 2.56, 1.4], [3.97, 3.62, 6.48], [1.19, 5.67, 9.09], [5.18, 2.57, 8.3], [2.8, 0.34, 2.63], [0.93, 8.27, 3.09], [8.66, 6.07, 9.31], [9.57, 3.83, 7.99], [2.97, 5.17, 1.16], [0.04, 2.3, 9.9], [0.43, 0.81, 3.69], [1.62, 4.92, 6.29], [0.1, 0.23, 8.6], [4.79, 6.9, 6.37], [8.29, 5.95, 2.11], [10.18, 3.02, 4.93], [2.93, 1.1, 9.27], [1.29, 2.37, 7.18], [7.51, 2.14, 7.06], [4.08, 6.85, 10.15], [4.51, 2.99, 3.14], [3.88, 5.63, 4.42], [3.67, 8.72, 8.33], [10.05, 7.75, 0.76]], "Ti": [[9.52, 1.89, 8.07], [1.12, 1.47, 5.57], [9.72, 9.35, 10.07], [3.13, 9.19, 6.6], [6.24, 1.95, 3.01], [5.8, 3.37, 6.56], [6.79, 9.92, 0.49], [8.01, 8.16, 5.19], [6.94, 7.17, 2.67]]}}, "density": {"method": "The volume that VASP's r²SCAN+rVV10 gave after the learned potential's quench.", "known_error": "It was 4% from the measured density (root mean square) in 45 oxide glasses and dense films.", "g_per_cm3": 3.3}, "thermal_conductivity": {"method": "Calculated by the harmonic theory of Allen and Feldman, in r²SCAN+rVV10 without spin, by our plane-wave PAW DFT code. That relaxed the cell's atoms again at its volume, to 0.003 eV/Å, and found its force constants by perturbation theory, at 500 eV and Γ. They were interpolated to 4×4×4 wavevectors, with the long-ranged forces of the Born charges. A mode's diffusivity sums its couplings to the others by the heat flux, and we gave that sum's delta function a Gaussian's standard deviation of 1.5 meV, which is four spacings of the lower half of the modes. The modes have Bose–Einstein statistics, and the structure is frozen at every temperature. Anharmonicity, the long free paths of sound waves, any electrons' heat and a film's interfaces are left out.", "known_error": "It usually reads low, and it failed its check on films. For about 55 bulk oxide glasses at room temperature, it gave a median 0.8 of the measured value, and 0.65 to 1.1 for eight in ten. About a quarter of those were measured as diffusivities, which we multiplied by our own heat capacities. For 19 oxide and nitride films the median was 0.8 too, but that range was 0.5 to 1.6, and it predicted the changes between one laboratory's films no better than assuming none. In–Zn and In–Ga–Zn oxides read 0.45 to 0.75, and no oxide of Hf or Zr could be checked. Other temperatures are nearly unchecked, and the cold values can be much lower still, as Si₃N₄'s was at 100 K.", "at_300_k_w_per_m_k": 1.39, "along_x_y_and_z_at_300_k_w_per_m_k": [1.26, 1.45, 1.46], "by_temperature_w_per_m_k": {"100 K": 0.521, "150 K": 0.832, "200 K": 1.07, "250 K": 1.25, "300 K": 1.39, "400 K": 1.56, "500 K": 1.65, "600 K": 1.71}}, "dielectric_response": {"method": "Perturbation theory in r²SCAN+rVV10 by our DFT code, on a shifted 2×2×2 mesh, with the ions' part from the harmonic modes at Γ. One soft mode can dominate that part in a cell.", "known_error": "These weren't themselves checked against measurements. In 356 oxide cells both constants were a median 2% above those of a method in VASP, whose static constant erred by about 25% against measured oxides. That one was 1.6 to 1.8 times too high for five of nine films with much La or Zr, and only 0.4 to 0.6 of the four highest measured constants, those of Nb₂O₅, SrTa₂O₆, LaLuO₃ and a bismuth borate.", "electronic_dielectric_constant": 3.39, "static_dielectric_constant": 10.6, "mean_born_charges_e": {"Al": 2.9, "O": -2.0, "Ti": 4.31}}, "run_times": ["r²SCAN+rVV10 relaxation, perturbation theory with a field and Allen–Feldman sums in our DFT code (97 atoms): 381 s on 16 vCPUs (AMD EPYC)."]}